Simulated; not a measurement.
{"formula": "Ti4MoRu3", "space_group": "P4/mmm", "property": "relaxed structure and formation energy", "method": {"name": "r²SCAN", "program": "dft", "known_error": "On alloys and other crystals with few anions or none in our tests, it missed measured formation enthalpies by 0.05 eV per atom and volumes by 1.5% on average. Its competing phases and elements may have used any of our builds. Put on one zero, their energies agreed within 0.13 meV per atom in nine of ten, but about one magnetic run in fifty ended in another state."}, "notes": ["A learned potential took the relaxation's first steps, and DFT finished it. No distortion of lower symmetry was looked for, except any that an order of spins or orbitals brings, so the crystal may be unstable against one.", "The hull is built from a list of measured and predicted phases of these elements, in the same method. Most of those were relaxed by a learned potential and then loosely by DFT, which in a few left the potential's cell as it was.", "In our tests the cohesive energies of 22 transition metals missed by 0.4 eV per atom on average, and a compound carries its elements' errors in proportion.", "The states at the Fermi level are averaged over about 0.1 eV.", "A label such as Ti1 counts that element's sites, in the structure's order.", "The formation energy is relative to ω-Ti (lower in r²SCAN than its usual form), bcc Mo and hcp Ru.", "Our list of phases has no other structure of this formula, so none was compared."], "structure": {"cell": {"a": 3.076, "c": 12.458}, "sites": [["Ti", "2g", 0, 0, 0.1295], ["Ti", "2g", 0, 0, 0.3763], ["Mo", "1c", 0.5, 0.5, 0], ["Ru", "1d", 0.5, 0.5, 0.5], ["Ru", "2h", 0.5, 0.5, 0.255]], "relaxed_in": "r²SCAN", "before_relaxation": {"source": "a calculated one from the Alexandria database", "space_group": "P4/mmm", "cell": {"a": 3.089, "c": 12.526}, "sites": [["Ti", "2g", 0, 0, 0.1292], ["Ti", "2g", 0, 0, 0.3762], ["Mo", "1c", 0.5, 0.5, 0], ["Ru", "1d", 0.5, 0.5, 0.5], ["Ru", "2h", 0.5, 0.5, 0.2548]]}}, "values": {"formation_energy_eV_per_atom": -0.639, "energy_above_hull_meV_per_atom": 32, "cohesive_energy_eV_per_atom": 6.05, "band_gap_eV": 0.0, "states_at_fermi_level_per_eV_per_atom": 0.57, "unenhanced_sommerfeld_coefficient_mJ_per_K2_per_mol_of_atoms": 1.34, "density_g_per_cm3": 8.32, "volume_Å3_per_atom": 14.74, "magnetic_order": "none", "dimensions_of_bonding": 3, "is_polar": false, "nearest_neighbours_Å": {"Ti–Ru": 2.65, "Ti–Mo": 2.71}, "neighbours": {"Ti1": "4 Ru at 2.68 Å, 4 Mo at 2.71 Å and 6 Ti (1 at 3.07, 4 at 3.08 and 1 at 3.23 Å)", "Ti2": "8 Ru (4 at 2.65 and 4 at 2.67 Å) and 6 Ti (1 at 3.07 and 5 at 3.08 Å)", "Mo": "8 Ti at 2.71 Å, 4 Mo at 3.08 Å and 2 Ru at 3.18 Å", "Ru1": "8 Ti at 2.67 Å and 6 Ru (2 at 3.05 and 4 at 3.08 Å)", "Ru2": "8 Ti (4 at 2.65 and 4 at 2.68 Å), 5 Ru (1 at 3.05 and 4 at 3.08 Å) and 1 Mo at 3.18 Å"}, "lowest_mixture_of_other_formulas": [{"formula": "TiRu", "space_group": "Pm-3m", "share_of_atoms": 0.375, "formation_energy_eV_per_atom": -0.839, "structure_is_from": "the Materials Project"}, {"formula": "Ti3Ru2", "space_group": "I4/mmm", "share_of_atoms": 0.312, "formation_energy_eV_per_atom": -0.688, "structure_is_from": "our own calculations"}, {"formula": "Ti2Mo2Ru", "space_group": "I4/mmm", "share_of_atoms": 0.312, "formation_energy_eV_per_atom": -0.451, "structure_is_by_analogy": true}], "energy_above_that_mixture_meV_per_atom": 32}, "notes_on_the_results": {"notes": ["No lower state came from starting with parallel or opposed spins."]}, "run_times": {"relaxation_and_ground_state": ["The learned potential PET-MAD, first guess at the structure, which DFT may not use (8 atoms): 10 s on 4 vCPUs (Intel Xeon).", "r²SCAN single point, 9 runs: from 7 s (8 atoms, 256 k-points, light settings) to 26 s (16 atoms, 128 k-points, spin-polarised, light settings) on 4 vCPUs (AMD EPYC), summing to 2.4 min.", "r²SCAN single point (16 atoms, 128 k-points, spin-polarised, light settings): 12 s on 16 vCPUs (AMD EPYC).", "r²SCAN relaxation (8 atoms, 288 k-points, 5 steps): 14 s on 4 vCPUs (AMD EPYC).", "r²SCAN relaxation (8 atoms, 768 k-points, 4 steps): 9 s on 16 vCPUs (AMD EPYC).", "r²SCAN single point with band energies (8 atoms, 392 k-points, bands at 198 k-points): 28 s on 4 vCPUs (AMD EPYC).", "Together these used 19 vCPU-minutes."]}}